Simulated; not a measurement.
{"formula": "TlWSbO6", "space_group": "Ima2", "property": "refractive index and optical absorption", "method": {"name": "r²SCAN by independent particles, moved to HSE06's gap, without excitons, local fields, phonons or spin–orbit coupling", "program": "dft", "known_error": "In our tests on 54 crystals with direct gaps over 1.2 eV, it missed the refractive index measured below the gap by 3% on average, while Abbe numbers were about a quarter too high, and absorption near the edge was often only half the measured."}, "notes": ["If p, d or f levels of Tl, W and Sb form a band edge, spin–orbit coupling mixes them, which can brighten a weak or forbidden transition, though not one that parity forbids.", "The onsets share the error of HSE06's gap. In our tests on 35 oxides of early transition metals to which it gave over 4 eV, HSE06's gap was always wider than the measured one, mostly an edge of absorption, by 1.0 eV on average.", "Coordinates of k are in the reciprocal axes of the conventional cell.", "The remaining notes are on the crystal's structure and ground state.", "In a wide-gap oxide of Ti, V, Nb, Ta, Mo or W, the gap in r²SCAN is typically 0 to 15% below the measured edge of absorption, by our tests."], "caution": "Some of these results are doubtful; see the notes after them.", "structure": {"cell": {"a": 7.205, "b": 10.137, "c": 7.501}, "sites": [["Tl", "4b", 0.25, 0.1474, 0], ["W", "4b", 0.25, 0.7382, 0.1857], ["Sb", "4a", 0, 0, 0.4045], ["O", "4b", 0.25, 0.0767, 0.397], ["O", "4b", 0.25, 0.6831, 0.4088], ["O", "8c", 0.0643, 0.6289, 0.716], ["O", "8c", 0.0637, 0.6279, 0.0922]], "relaxed_in": "r²SCAN", "starting_structure": "a calculated one from the Materials Project"}, "values": {"refractive_index_at_long_wavelengths": 2.09, "electronic_permittivity": 4.38, "refractive_index_at_589_nm": 2.16, "refractive_index_at_589_nm_by_polarisation": {"along a": 2.17, "along b": 2.17, "along c": 2.15}, "birefringence_at_long_wavelengths": 0.015, "birefringence_at_589_nm": 0.021, "abbe_number": 22, "onset_of_direct_absorption_at_1_per_μm_eV": 4.37, "onset_above_band_gap_eV": 0.19, "onset_of_direct_absorption_at_10_per_μm_eV": 4.49, "direct_absorption_at_589_nm_per_μm": 0, "efficiency_of_an_ideal_solar_cell_0.5_μm_thick_by_direct_absorption_percent": 0.0}, "ground_state": {"method": "r²SCAN", "program": "dft", "energy_above_hull_meV_per_atom": 0, "magnetic_order": "none"}, "notes_on_the_results": {"notes": ["Every transition is moved up by 0.77 eV, which makes the least direct gap 4.37 eV, as in HSE06. The band gap in HSE06 is 4.17 eV, and without phonons nothing is absorbed between the two.", "The transition across r²SCAN's least direct gap, at a point near k = (0.46, 0.56, 0.13), is weak: its Kane energy 2|p|²/m is 0.44 eV, as a mean over polarisations (0.56 along a, 0.48 along b and 0.28 along c). That is summed over the 2 transitions within about 0.03 eV of the lowest. The first transition at that point whose mean Kane energy is 1 eV or more lies 0.51 eV higher.", "Up to 11 eV, the mean ε₂, smoothed by 0.1 eV, has peaks of 6.6 at 6.1 eV and 4.3 at 8.4 eV.", "Spin–orbit coupling, which is left out, narrows the least direct gap by 0.06 eV, and may move the onsets by as much."]}, "run_times": {"this_property": ["HSE06 single point with band energies (18 atoms, 3×3×3 k-mesh, bands at 8 k-points): 39 s on 16 vCPUs (Intel Xeon).", "r²SCAN single point with independent-particle optics (18 atoms, 72 k-points, 36-point k-mesh for the optics, 146 bands, k·p interpolation between the k-points): 1.9 min on 4 vCPUs (Intel Xeon).", "r²SCAN single point with independent-particle optics (18 atoms, 72 k-points, 1 k-point for the optics, 43 empty bands): 59 s on 4 vCPUs (Intel Xeon).", "Together these used 22 vCPU-minutes."]}}